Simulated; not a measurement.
{"formula": "Fe3AlC", "space_group": "R-3m", "property": "surface energy and work function", "of": {"face": "(0 1 -1 2)", "terminations": ["2 Fe, with FeAlC at 1.37 Å beneath it as cut", "FeAlC, with 2 Fe at 1.37 Å beneath it as cut"]}, "method": {"name": "r²SCAN on a slab", "program": "dft", "known_error": "In our r²SCAN tests on four faces of Fe and Ni, work functions were 0.25 to 1.0 eV too low, and Fe's mean surface energy matched measurement; other magnets' are untested."}, "notes": ["The slab was started in the crystal's magnetic order, and no other was tried at the face.", "The surface stress is rough: in our test on one face of a metal, it went from 0.8 to 1.9 N/m with the mesh and the thickness.", "The moments are sizes, for each element's outermost atoms, however deep those lie. Each is within a sphere whose radius is about 0.4 of its atom's shortest bond, so a change in that bond at the face changes the value by that alone.", "The cut breaks 29.6 Fe–Al (2.65 to 2.75 Å), 29.6 Fe–Fe (2.65 to 2.75 Å) and 9.9 Fe–C (1.91 Å) bonds per nm², for the two new faces together.", "The slab's two sides differ, so its energy and stress are their means, and any pair of numbers is in the order of the terminations.", "The slab is bare and stoichiometric. A learned potential (PET-OMat) chose its cut and starting positions, from which r²SCAN relaxed it, with its middle held. A reconstruction may have been missed, and no other thickness was tried.", "The remaining notes are on the crystal's structure and ground state.", "r²SCAN puts the magnetic metals Cr, Fe and Co too low in energy beside many of their compounds, so one that has been made can seem unstable, most of all where that element is among its competing phases.", "r²SCAN can give a metal moments that are too large, or that the real one lacks, and can choose the wrong order."], "structure": {"cell": {"a": 5.303, "c": 6.837}, "sites": [["Fe", "9d", 0.5, 0, 0.5], ["Al", "3b", 0, 0, 0.5], ["C", "3a", 0, 0, 0]], "relaxed_in": "r²SCAN", "starting_structure": "a calculated one from the Materials Project", "slab": {"atoms": 40, "thickness_A": 11.0, "surface_cell": {"a": 5.3, "b": 7.63, "gamma": 90.0}}}, "values": {"mean_surface_energy_J_per_m2": 2.5, "work_function_eV": [4.16, 4.41], "mean_tensile_surface_stress_averaged_over_directions_N_per_m": 2.0, "outer_atoms_move_out_from_slab_middle_A": [{"Fe": -0.05}, {"Fe": -0.03, "C": 0.08, "Al": -0.23}], "moment_within_spheres_of_topmost_atoms_μB": [{"Fe": 2.68}, {"Fe": 2.2}], "their_moment_within_spheres_in_the_crystal_μB": [{"Fe": 2.13}, {"Fe": 2.13}]}, "ground_state": {"method": "r²SCAN", "program": "dft", "energy_above_hull_meV_per_atom": 118, "magnetic_order": "antiferromagnetic"}, "notes_on_the_results": {"notes": ["Another cut of this face gives 2.42 J/m².", "The remaining notes are on the crystal's structure and ground state.", "The crystal's relaxation began in space group Pm-3m with 5 atoms in the primitive cell, and didn't keep that symmetry."]}, "run_times": {"this_property": ["The learned potential PET-OMat, first guess at the structure, which DFT may not use (10 atoms): 15 s on 4 vCPUs (Intel Xeon).", "The learned potential PET-OMat, screening and relaxations of candidate slabs, 3 runs (at most 96 atoms): from 39 s (1 face) to 2.0 min (12 faces) on 16 vCPUs (Intel Xeon), summing to 3.4 min.", "r²SCAN relaxation in a fixed cell, 5 runs (spin-polarised, cell with vacuum): from 75 s to 2.4 min (both of those: 40 atoms, 35 k-points, 5 steps) on 16 vCPUs (AMD EPYC), summing to 9.3 min.", "r²SCAN single point, 8 runs (spin-polarised): from 65 s (10 atoms, 2,000 k-points) to 3.4 min (40 atoms, 80 k-points, cell with vacuum) on 16 vCPUs (AMD EPYC), summing to 15 min.", "Together these used 7.3 vCPU-hours.", "These runs were for 5 cuts of its faces together."]}}